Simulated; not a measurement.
{"formula": "Y4MgAl2", "space_group": "R-3m", "property": "a calculation that gave no result", "of": {"calculation": "magnetocrystalline anisotropy", "settings": {"functional": "r2SCAN", "self-consistent": false}}, "method": {"name": "magnetocrystalline anisotropy, for the crystal as relaxed in r²SCAN", "program": "dft"}, "caution": "The crystal's structure or ground state is in some doubt; see the notes after the results.", "structure": {"cell": {"a": 5.142, "c": 24.755}, "sites": [["Y", "6c", 0, 0, 0.1315], ["Y", "6c", 0, 0, 0.3847], ["Mg", "3a", 0, 0, 0], ["Al", "6c", 0, 0, 0.2556]], "relaxed_in": "r²SCAN", "starting_structure": "a calculated one from the Alexandria database"}, "ground_state": {"method": "r²SCAN", "program": "dft", "energy_above_hull_meV_per_atom": 81, "magnetic_order": "antiferromagnetic", "kind_of_order_is_decided_in_this_method": false}, "notes_on_the_results": {"notes": ["The anisotropy is not settled, since the spins' response to spin–orbit coupling could not be solved.", "The remaining notes are on the crystal's structure and ground state.", "The magnetic order is undecided, since the lowest states are too close to rank with confidence. Only some starts reach its moments, and DFT often gives such a metal moments that the real one lacks, so this one's may not be real."]}, "run_times": {"this_calculation": ["r²SCAN single point with force-theorem magnetic anisotropy, stopped by an error (14 atoms, 121 k-points, spin-polarised): 70 s on 16 vCPUs (Intel Xeon)."]}}